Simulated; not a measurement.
{"formula": "Ag2CdGeTe2Se2", "space_group": "Fmm2", "property": "point defect", "of": {"defect": "Te vacancy"}, "method": {"name": "HSE06 supercell at one k-point, with the atoms held where r²SCAN+rVV10 left them after a search in PBEsol, and corrected for its size", "program": "VASP 6.6.1, with our DFT code for the band gap and the permittivities, and pydefect 0.10.1 for the correction", "known_error": "Seven anion vacancies' levels were 0.5 eV from measured ones on average; those tests had no host whose gap r²SCAN closes."}, "notes": ["The remaining notes are on the crystal's structure and ground state.", "r²SCAN+rVV10 puts Cu's and Ag's filled d levels too high, so such a compound's gap is typically 0.6 to 1.1 eV too narrow, and can close."], "caution": "Some of these results are doubtful; see the notes after them.", "values": {"host_band_gap_eV": 0.48, "stable_charges": [0], "further_charges_may_be_stable": true, "transition_levels": []}, "structure": {"cell": {"a": 8.509, "b": 8.783, "c": 12.304}, "sites": [["Ag", "8b", 0.25, 0.25, 0], ["Cd", "4a", 0, 0, 0.228], ["Ge", "4a", 0, 0, 0.7314], ["Te", "8c", 0, 0.2349, 0.8582], ["Se", "8d", 0.2265, 0, 0.6141]], "relaxed_in": "r²SCAN+rVV10", "starting_structure": "a calculated one from the Open Quantum Materials Database"}, "ground_state": {"method": "r²SCAN+rVV10", "program": "our DFT code", "energy_above_hull_meV_per_atom": 44, "magnetic_order": "none"}, "notes_on_the_results": {"notes": ["Charges from +2 to 0 were calculated, in a supercell of 48 atoms whose images lie 11.5 Å apart. There, at one mean-value k-point, away from Γ, VASP relaxed six defect structures with PBEsol, and then, with r²SCAN+rVV10, the best at each charge that the defect held. A relaxation stops, often at its first step in the second functional, once it is predicted to gain under 4 meV more in the first or 8 meV in the second, and that gain is counted. One that runs out of steps may have up to 50 meV left. The size correction (after Kumagai and Oba) uses a static permittivity taken as 10.9 to 13.5 by axis. In our DFT code's perturbation theory with r²SCAN a polar vibration is too near zero in frequency to fix the permittivity, and that vibration is taken as real and very soft. That functional gives this crystal next to no gap, so the permittivity is a rough one, from a coarse k-mesh that avoids the points of high symmetry.", "VASP then ran HSE06 on one of the defect's structures and on the perfect cell, with the atoms held. Those are the states that were stable in r²SCAN or might become so, and the hybrid hasn't tested any other charge. The valence-band top is the perfect cell's highest level, moved by r²SCAN's step from its k-point to the true top, and the gap of 0.5 eV is HSE06's by our DFT code. Spin–orbit coupling is left out, and may narrow that gap by up to a few tenths of an eV.", "The defect is neutral at every Fermi level, with no level found in the gap. No positive state was found to be stable in the gap. No negative state was found to be stable in the gap.", "Counting from the valence-band top, the study from r²SCAN+rVV10's energies, in the same gap, has no level in the gap.", "At a charge of 0, its nearest Ge (at first 2.59 Å away) moves about 0.55 Å inwards, its 2 nearest Ag (at first 2.75 Å away) move about 0.55 Å outwards, and its nearest Cd (at first 2.83 Å away) moves about 0.75 Å outwards.", "No run was made at a negative charge, since the search stops where PBEsol shows no level of the defect's own for more electrons, so such a state isn't ruled out.", "In r²SCAN+rVV10 the crystal's bands meet or nearly do, so its step to the valence-band top is rough."]}, "run_times": {"this_property": ["Our DFT code, r²SCAN single point, 2 runs (8 atoms): 11 s (45 k-points) and 34 s (400 k-points) on 4 vCPUs (AMD EPYC).", "Our DFT code, r²SCAN single point with band energies, 2 runs (8 atoms, 200 k-points): 22 s (bands at 193 k-points) and 29 s (bands at 550 k-points) on 16 vCPUs (AMD EPYC).", "Our DFT code, r²SCAN single point with band energies, 3 runs (8 atoms): from 13 s (75 k-points, bands at 4 k-points) to 33 s (200 k-points, bands at 15 k-points) on 4 vCPUs, summing to 60 s.", "Our DFT code, HSE06 single point with band energies, 2 runs (8 atoms, 75 k-points): 2.1 min (bands at 3 k-points) and 2.1 min (bands at 4 k-points) on 16 vCPUs (AMD EPYC).", "Our DFT code, HSE06 single point (8 atoms, 75 k-points): 89 s on 16 vCPUs (AMD EPYC).", "Our DFT code, r²SCAN DFPT permittivity and Born charges with their ground state (8 atoms, 32 k-points): 9.0 min on 4 vCPUs (AMD EPYC).", "Our DFT code, r²SCAN DFPT Γ-point phonons with their ground state (8 atoms, 32 k-points): 14 min on 16 vCPUs (AMD EPYC).", "pydefect, finite-size charge corrections, 3 runs: 2 to 3 s each on 4 vCPUs (AMD EPYC), summing to 7 s.", "Its runs, timed or not, include those on the perfect crystal, and the semilocal search for the defect's structures."]}}